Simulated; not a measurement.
{"step": "SiF2N(CH3)2* → SiFN(CH3)2* + F*", "face": "CoSi₂(111)", "about": "Part of a network of reactions for the thermal atomic layer deposition of CoSi2 on itself. The slab was cut from the crystal at rev-vdW-DF2's lattice (a = 5.349 Å), and is 10.7 Å thick, with its lowest 50% of atoms held and Si outermost. In rev-vdW-DF2 it had the lowest surface energy of 18 endings of 9 low-index faces that aren't polar, each in its smallest cell, at chemical potentials midway between those of the film's equilibria with its two neighbouring solids. In rev-vdW-DF2's tests of this slab with Cl, CO and an adatom, a finer k-mesh than the energies' moved an energy of adsorption by up to 0.02 eV (1.6%), a wider cell (where the site was the same) by 0.01 eV (1.2%), and more held layers by 0.09 eV (7.5%), where the percentages are of those energies' mean size.", "method": "Plane-wave PAW DFT in our DFT code. rev-vdW-DF2 made the structures and vibrations, from starts that learned potentials proposed, and r²SCAN+rVV10, optB88-vdW and RPBE are single points on those structures. optB88-vdW is close kin to rev-vdW-DF2, so their agreement shows little, and RPBE has no dispersion, so it binds large fragments too weakly. A star marks what is adsorbed. Each fragment is alone in its cell on a clean face, where a film that grows is crowded and rough. Energies are electronic, with no zero-point energy unless they say so. The slab is Co36Si72, with its lowest 54 atoms held, in a cell of 1.12 nm² by 30 Å, with a dipole correction. Its k-mesh is 2×2 shifted for structures and 3×3 shifted for energies, which are extrapolated from a Gaussian smearing of 0.2 eV. Each energy had a search for lower electronic states. rev-vdW-DF2's also tested for a magnet, and the other methods have spin only where it found one. Wavenumbers are with the slab held still, so by the reduced mass the stretch of a bond to one of its atoms is too low, by up to about half where that atom is much the lighter. Reactants and products are each at their lowest found, and apart, from runs that aren't among those timed here. Atoms count as bonded within 1.22 times the sum of their covalent radii plus 0.1 Å, and hollows of different stacking aren't told apart.", "search": "The learned potential PET-MAD began 18 scans and 40 guesses with the bonds half made, and refined the lowest, which it also tried at 24 other places. Another learned potential climbed from 32 copies of the lowest tops. DFT tried 2 of the lowest paths, and a lower one may exist. Moves between sites and conformers are taken to be faster than the step. One calculator jumped between all these structures, which is the likely cause of any warning on its trajectory's energy.", "known_errors": ["Against 15 barriers of small molecules on Ru, Rh, Ir and NiAl, derived from measurements (three are those of functionals that match molecular beams, one of them RPBE), the mean absolute error was 0.41 eV (46% of the mean size) in rev-vdW-DF2, 0.50 (55%) in r²SCAN+rVV10, 0.35 (39%) in optB88-vdW and 0.16 (18%) in RPBE. On average rev-vdW-DF2 put the 7 from the gas 0.56 eV (77%) too low, the 5 splittings on the surface 0.29 eV (31%) too low and the 3 recombinations 0.28 eV (22%) too high. In rev-vdW-DF2, 29 differences between them of over 0.2 eV (0.87 on average) were 58% off, and 86% had the right sign. So rev-vdW-DF2 missed our pass mark (0.2 eV and 25%, with differences under 50% off and 85% right in sign). RPBE met it. Trends between faces are barely tested. No measured case had a halogen, a precursor or a large ligand, or was on Mo or a silicide.", "A random 162 steps were searched again on PET-MAD alone, about three times as hard and from another seed. In rev-vdW-DF2 its top was over 0.1 eV lower (about 14% of a typical barrier) in 24, and that much higher in 11. Only 10 of the lower ones were converged saddles that lead to the products, and those were at most 0.5 eV lower.", "As a test of the program alone, VASP made r²SCAN+rVV10 single points on the same structures for 1099 steps of smaller fragments without spin. Its barriers differed from our DFT code's by a mean 0.004 eV (0.6% of their mean size), and by at most 0.03."], "outcome": "The top is a saddle that was converged on DFT's forces, with a negative curvature along its mode. DFT relaxations from its two sides gave the structures before and after it. Those could stop at 0.05 eV/Å, so either may be a shelf and no true minimum.", "top_above_the_reactants_eV": {"rev-vdW-DF2": 0.92, "r²SCAN+rVV10": 0.99, "optB88-vdW": 0.94, "RPBE": 0.92, "range": "0.07 eV, 7% of their mean size (0.07 eV without RPBE)"}, "reaction_energy_eV": {"rev-vdW-DF2": 0.79, "r²SCAN+rVV10": 0.84, "optB88-vdW": 0.8, "RPBE": 0.75, "range": "0.09 eV, 11% of their mean size (0.05 eV without RPBE)", "signs": "agree"}, "rates": {"about": "By transition-state theory, at kT/h over the highest in free energy of the top and the two sides, with no tunnelling, diffusion or count of equivalent paths. Where two fragments meet, a constant is per site, and is to be multiplied by both coverages. The adsorbate's atoms vibrate harmonically on a rigid slab, with imaginary modes and those under 50 cm⁻¹ raised to that, which understates the entropy of what is loosely bound.", "°C": [200, 300, 400], "forward": {"rev-vdW-DF2_zero_point_change_to_the_top_eV": -0.05, "rev-vdW-DF2_prefactor_over_the_top_at_300_°C_per_s": "7.0e+12", "log10_rate_constant_per_s": {"rev-vdW-DF2": [3.5, 5.2, 6.4], "r²SCAN+rVV10": [2.7, 4.5, 5.8], "optB88-vdW": [3.3, 5.0, 6.2], "RPBE": [3.5, 5.2, 6.4], "range": [0.8, 0.7, 0.6], "range_without_RPBE": [0.8, 0.7, 0.6]}}, "backward": {"rev-vdW-DF2_zero_point_change_to_the_top_eV": -0.01, "rev-vdW-DF2_prefactor_over_the_top_at_300_°C_per_s": "3.0e+12", "log10_rate_constant_per_s": {"rev-vdW-DF2": [11.2, 11.4, 11.6], "r²SCAN+rVV10": [10.9, 11.2, 11.4], "optB88-vdW": [11.1, 11.4, 11.6], "RPBE": [10.8, 11.1, 11.3], "range": [0.4, 0.3, 0.3], "range_without_RPBE": [0.3, 0.2, 0.2]}}}, "in_rev-vdW-DF2": {"apart": {"SiF2N(CH3)2*": "N to 1 Si; Si to 1 Co and 2 Si", "SiFN(CH3)2*": "N to 1 Si; Si to 1 Co and 3 Si", "F*": "F to 1 Si"}, "along_the_path": {"before": {"eV_against_the_top_on_the_structures_mesh": -0.92, "parting_Si10–F11_Å": 1.62, "bonded": "N to 1 Si; Si to 1 Co and 2 Si"}, "top": {"eV_against_the_top_on_the_structures_mesh": 0.0, "parting_Si10–F11_Å": 2.31, "bonded": "N to 1 Si; Si to 1 Co and 3 Si; F to 1 Si"}, "after": {"eV_against_the_top_on_the_structures_mesh": -0.15, "parting_Si10–F11_Å": 2.97, "bonded": "N to 1 Si; Si to 1 Co and 2 Si; F to 1 Si"}}, "at_the_top": {"bonds_to_the_slab_Å": {"N5–Si(s)": [2.07], "Si10–Co(s)": [2.13], "Si10–Si(s)": [2.55, 2.75, 2.79], "F11–Si(s)": [1.73]}, "own_bonds_Å": {"C1–N5": 1.49, "N5–C6": 1.49, "N5–Si10": 1.84, "Si10–F12": 1.61}, "bader_charge_e": -0.62, "bader_charges_e": {"C1": 0.28, "N5": -1.48, "C6": 0.28, "Si10": 1.82, "F11": -0.87, "F12": -0.85}, "work_function_eV": {"clean": 5.15, "with_it": 4.37}, "d_band_centre_of_the_bonded_atoms_when_clean_eV": -1.26, "largest_move_of_a_slab_atom_Å": 0.13, "wavenumbers_cm-1": "157i 79 91 102 143 166 179 192 207 218 239 271 287 381 464 493 567 852 870 1001 1072 1092 1142 1213 1388 1414 1416 1427 1437 1446 2935 2936 3011 3013 3020 3040", "structure_Å": "C1 0.00 0.00 2.83; H2 -0.37 0.20 3.84; H3 0.94 -0.57 2.87; H4 0.20 0.95 2.31; N5 -1.01 -0.79 2.08; C6 -1.33 -2.04 2.82; H7 -2.09 -2.62 2.27; H8 -1.71 -1.79 3.82; H9 -0.42 -2.65 2.90; Si10 -2.48 0.18 1.53; F11 -4.25 -1.28 1.79; F12 -3.06 0.75 2.92; Si(s) -0.54 -1.13 0.09; Co(s) -2.52 -0.04 -0.59; Si(s) -2.44 2.27 0.06; Si(s) -4.42 -1.19 0.07"}}, "run_times": ["a search for a fragment's poses with the learned potential PET-MAD (120 atoms): 869 s on 16 vCPUs (AMD EPYC).", "a search for a step's saddles with the learned potential PET-MAD (120 atoms): 1,064 s on 16 vCPUs (Intel Xeon).", "rev-vdW-DF2 search for a saddle and its ends in our DFT code, with the learned potential PET-MAD choosing the steps (120 atoms): 712 s on 16 vCPUs (Intel Xeon).", "rev-vdW-DF2 relaxation of a slab in our DFT code (108 atoms): 32 s on 16 vCPUs (AMD EPYC).", "rev-vdW-DF2 single point on a slab in our DFT code, with a search for lower electronic states, 3 runs (108 to 120 atoms): 27 to 418 s each on 16 vCPUs (AMD EPYC).", "r²SCAN+rVV10 single point on a slab in our DFT code, with a search for lower electronic states, 2 runs (108 to 120 atoms): 159 to 299 s each on 16 vCPUs (AMD EPYC, Intel Xeon).", "optB88-vdW single point on a slab in our DFT code, with a search for lower electronic states, 2 runs (108 to 120 atoms): 43 to 210 s each on 16 vCPUs (AMD EPYC, Intel Xeon).", "RPBE single point on a slab in our DFT code, with a search for lower electronic states, 2 runs (108 to 120 atoms): 38 to 69 s each on 16 vCPUs (AMD EPYC, Intel Xeon).", "searches for saddles and their ends with a learned potential, and not DFT (120 atoms): 28 s on one shared H100.", "rev-vdW-DF2 force constants of an adsorbate by finite differences in our DFT code, 2 runs (120 atoms): 1,012 to 2,508 s each on 16 vCPUs (Intel Xeon)."]}